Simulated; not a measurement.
{"formula": "Cs3LiMg2Br8", "space_group": "P-3m1", "property": "effective masses", "method": {"name": "r²SCAN+rVV10 without spin–orbit coupling or phonons, as the bare bands' conductivity masses, averaged over each edge's carriers at 300 K", "program": "The DFT code and BoltzTraP2 26.3.1", "known_error": "We have no test on bands as narrow as its holes', whose masses depend strongly on the functional, and whose real carriers often hop as small polarons, while in our tests the electrons' masses of 12 semiconductors were 8% off HSE06's."}, "notes": ["A carrier's mass is the harmonic mean over directions.", "The distance to the next band is the least at one k-point, among the states within 0.1 eV of the edge.", "The remaining notes are on the crystal's structure and ground state.", "The gap of a halide in r²SCAN+rVV10 is typically 25 to 35% too narrow, by our tests."], "structure": {"cell": {"a": 7.584, "c": 9.892}, "sites": [["Cs", "1a", 0, 0, 0], ["Cs", "2d", "1/3", "2/3", 0.3751], ["Li", "1b", 0, 0, 0.5], ["Mg", "2d", "1/3", "2/3", 0.7824], ["Br", "2d", "1/3", "2/3", 0.0281], ["Br", "6i", 0.1612, 0.8388, 0.6764]], "relaxed_in": "r²SCAN+rVV10", "starting_structure": "a calculated one from the Alexandria database"}, "values": {"electron_mass_mₑ": 0.37, "electron_masses_by_direction_mₑ": {"in the ab plane": 0.38, "along c": 0.37}, "electron_density_of_states_mass_mₑ": 0.37, "effective_density_of_conduction_states_at_300_K_per_cm3": 5.6e+18, "conduction_bottom_at": "Γ", "distance_to_the_next_conduction_band_eV": 1.12, "hole_mass_mₑ": 5.3, "hole_masses_by_direction_mₑ": {"in the ab plane": 3.7, "along c": 41}, "hole_density_of_states_mass_mₑ": 8.3, "effective_density_of_valence_states_at_300_K_per_cm3": 6e+20, "valence_top_at": "Γ", "distance_to_the_next_valence_band_eV": 0.01}, "ground_state": {"method": "r²SCAN+rVV10", "program": "dft", "energy_above_hull_meV_per_atom": 51, "magnetic_order": "none"}, "run_times": {"this_property": ["r²SCAN+rVV10 single point with band energies, 5 runs (14 atoms, 18 k-points): from 10 s (bands at 24 k-points) to 33 s (bands at 320 k-points) on 16 vCPUs, summing to 1.8 min.", "r²SCAN+rVV10 single point with band energies (14 atoms, 18 k-points, bands at 3 k-points): 14 s on 4 vCPUs (Intel Xeon).", "BoltzTraP2, band interpolation and Boltzmann transport (14 atoms, 10 bands, 377 irreducible k-points): 9 s on 4 vCPUs (AMD EPYC).", "Together these used 30 vCPU-minutes."]}}